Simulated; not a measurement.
{"formula": "YGe3", "space_group": "Cmcm", "property": "vacancy", "of": {"defect": "Y vacancy", "charge": 0}, "method": {"name": "r²SCAN supercell, relaxed in a fixed cell", "program": "dft", "known_error": "In 25 pure metals the vacancy's energy was 0.3 eV from the measured one on average and up to 1.1 eV off; no alloy or metallic compound was checked, and of magnetic compounds only two oxides, whose O vacancies were 0.3 and 0.9 eV too high."}, "notes": ["It is in a supercell of 72 atoms that repeats every 11.7 Å.", "Its cell was run without spin, so no moment was looked for.", "In the compound the chemical potential of Y is at most its element's, and wherever it is lower, the vacancy costs less by as much."], "values": {"formation_energy_with_its_atom_put_in_its_element_eV": 4.28, "the_same_with_no_atom_moved_eV": 4.51, "element_as": "hcp Y (space group P6_3/mmc, ferromagnetic in r²SCAN, unlike the real metal; the moments lower it by about 40 meV per atom)", "change_of_net_moment_muB": null}, "structure": {"cell": {"a": 4.017, "b": 21.13, "c": 3.896}, "sites": [["Y", "4c", 0, 0.0838, 0.25], ["Ge", "4c", 0, 0.4622, 0.25], ["Ge", "4c", 0, 0.6904, 0.25], ["Ge", "4c", 0, 0.8074, 0.25]], "relaxed_in": "r²SCAN", "starting_structure": "a calculated one from the Materials Project"}, "ground_state": {"method": "r²SCAN", "program": "dft", "energy_above_hull_meV_per_atom": 43, "magnetic_order": "none"}, "notes_on_the_results": {"notes": ["Relaxing moves the nearest atoms: 10 Ge by 0.08 Å inwards on average.", "A learned potential (PET-OMat) gave DFT its first guess, and found no other low minimum by pushing the atoms around this vacancy."]}, "run_times": {"this_property": ["The learned potential PET-OMat, relaxations of a supercell with a vacancy (71 atoms, 1 defect position): 42 s on 16 vCPUs (AMD EPYC).", "r²SCAN relaxation in a fixed cell, 2 runs (16 k-points): 76 s (71 atoms, 4 steps) and 1.8 min (72 atoms, 5 steps) on 16 vCPUs (AMD EPYC).", "r²SCAN single point, 3 runs: from 4 s (8 atoms, 144 k-points) to 3.6 min (71 atoms, 16 k-points) on 4 vCPUs, summing to 4.0 min.", "r²SCAN single point (71 atoms, 90 k-points): 2.7 min on 16 vCPUs (AMD EPYC).", "Together these used 2.0 vCPU-hours.", "Its runs, timed or not, include those on the perfect crystal, but not any shared ones behind its element's energy."]}}